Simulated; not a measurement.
{"formula": "C8H12N2O4S2Zn", "space_group": "P2_1", "property": "refractive index and optical absorption", "method": {"name": "r²SCAN+rVV10 by independent particles, moved to HSE06's gap, without excitons, local fields, phonons or spin–orbit coupling", "program": "dft", "known_error": "In our tests on 54 crystals with direct gaps over 1.2 eV, it missed the refractive index measured below the gap by 3% on average, while Abbe numbers were about a quarter too high, and absorption near the edge was often only half the measured."}, "notes": ["Local fields would lower the index and the absorption most for light polarised perpendicular to its chains.", "Coordinates of k are in the reciprocal axes of the conventional cell.", "The remaining notes are on the crystal's structure and ground state.", "The gap in r²SCAN+rVV10 is typically 20 to 30% too narrow, by our tests."], "structure": {"cell": {"a": 9.553, "b": 5.609, "c": 10.261, "beta": 93.64}, "sites": [["N", "2a", 0.1529, 0, 0.1881], ["N", "2a", 0.1657, 0.2466, 0.7243], ["H", "2a", 0.0917, 0.1445, 0.1633], ["H", "2a", 0.1365, 0.9768, 0.9835], ["H", "2a", 0.1741, 0.9395, 0.6111], ["H", "2a", 0.185, 0.2966, 0.8196], ["H", "2a", 0.2025, 0.8915, 0.7833], ["H", "2a", 0.2648, 0.5722, 0.7037], ["H", "2a", 0.2593, 0.2596, 0.3045], ["H", "2a", 0.3208, 0.9597, 0.3303], ["H", "2a", 0.3515, 0.2677, 0.4856], ["H", "2a", 0.3737, 0.8682, 0.9561], ["H", "2a", 0.3905, 0.7101, 0.1058], ["H", "2a", 0.455, 0.439, 0.5988], ["Zn", "2a", 0.0501, 0.7668, 0.3032], ["C", "2a", 0.1273, 0.6207, 0.0545], ["C", "2a", 0.1305, 0.5201, 0.5346], ["C", "2a", 0.1848, 0.8758, 0.0652], ["C", "2a", 0.2224, 0.0096, 0.7022], ["C", "2a", 0.2344, 0.4212, 0.641], ["C", "2a", 0.2817, 0.0907, 0.2578], ["C", "2a", 0.3444, 0.8674, 0.0568], ["C", "2a", 0.3679, 0.3139, 0.5882], ["O", "2a", 0.0026, 0.5201, 0.5547], ["O", "2a", 0.081, 0.5256, 0.1561], ["O", "2a", 0.1324, 0.5224, 0.9465], ["O", "2a", 0.1823, 0.6073, 0.4345], ["S", "2a", 0.41, 0.0499, 0.6846], ["S", "2a", 0.4102, 0.1345, 0.1374]], "relaxed_in": "r²SCAN+rVV10", "starting_structure": "a measured one from the Crystallography Open Database"}, "values": {"refractive_index_at_long_wavelengths": 1.72, "electronic_permittivity": 2.95, "refractive_index_at_589_nm": 1.74, "refractive_index_at_589_nm_by_polarisation": {"at 43° from c": 1.71, "along b": 1.72, "at 39° from a": 1.79}, "birefringence_at_long_wavelengths": 0.071, "birefringence_at_589_nm": 0.075, "abbe_number": 48, "onset_of_direct_absorption_at_1_per_μm_eV": 5.45, "onset_above_band_gap_eV": 0.06, "onset_of_direct_absorption_at_10_per_μm_eV": 6.88, "direct_absorption_at_589_nm_per_μm": 0, "efficiency_of_an_ideal_solar_cell_0.5_μm_thick_by_direct_absorption_percent": 0.0}, "ground_state": {"method": "r²SCAN+rVV10", "program": "dft", "energy_above_hull_meV_per_atom": 191, "magnetic_order": "none"}, "notes_on_the_results": {"notes": ["Every transition is moved up by 1.06 eV, which makes the least direct gap 5.42 eV, as in HSE06. The band gap in HSE06 is 5.39 eV, and without phonons nothing is absorbed between the two.", "The transition across r²SCAN+rVV10's least direct gap, at a point near k = (0.49, 0.42, −0.49), is weak: its Kane energy 2|p|²/m is 0.10 eV, as a mean over polarisations. That is summed over the 2 transitions within about 0.03 eV of the lowest. The first transition at that point whose mean Kane energy is 1 eV or more lies 2.29 eV higher.", "Some polarisation reaches 1 per μm at 5.43 eV, and at 5.59 eV all of them do, a spread of 0.17 eV. The first polarisation lies nearly perpendicular to the bc plane and the last at 18° from c, 82° apart.", "Up to 12 eV, the mean ε₂, smoothed, has peaks of 0.43 at 6.0 eV, 3.0 at 8.7 eV and 3.2 at 9.5 eV.", "The onsets share the error of HSE06's gap. In our tests on crystals other than halides to which it gave 4 to 6 eV, HSE06 missed 14 measured band gaps by 0.4 eV on average, nearly always too narrow, and 28 edges of absorption by as much, either way."]}, "run_times": {"this_property": ["HSE06 single point with band energies (58 atoms, 12 k-points, bands at 10 k-points): 96 s on 16 vCPUs (AMD EPYC).", "r²SCAN+rVV10 single point with independent-particle optics, 2 runs (58 atoms, 36 k-points): 39 s (1 k-point for the optics, 86 empty bands) and 7.0 min (136 empty bands) on 16 vCPUs (AMD EPYC).", "Together these used 2.5 vCPU-hours."]}}